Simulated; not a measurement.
{"formula": "La2Cu3Ga4Al", "space_group": "P-4m2", "property": "plasma frequency and Fermi velocity", "method": {"name": "r²SCAN", "program": "The DFT code and BoltzTraP2 26.3.1", "known_error": "In our tests on 28 metals, its plasma frequencies missed the measured ones by 13% in the median and were mostly too high, most of all in the magnets Fe and FeSn, at 1.7 and 2.6 times the measured."}, "notes": ["BoltzTraP2 interpolated the bands from 276 irreducible k-points. The sums over the Fermi surface are at 300 K, without spin–orbit coupling. The plasma frequency is Drude's, unscreened. All electrons are taken to have one mean free path λ, which isn't calculated. Correlations that make electrons heavier are left out."], "values": {"plasma_frequency_eV": 4.71, "rms_fermi_velocity_1e5_m_per_s": 6.31, "resistivity_times_mean_free_path_1e-16_ohm_m2": 15.0, "lowest_plasma_frequency_eV": 3.72, "highest_plasma_frequency_eV": 5.13, "resistivity_times_mean_free_path_along_best_axis_1e-16_ohm_m2": 12.5, "resistivity_times_mean_free_path_along_worst_axis_1e-16_ohm_m2": 25.2}, "structure": {"cell": {"a": 4.23, "c": 10.462}, "sites": [["La", "2g", 0, 0.5, 0.2552], ["Cu", "1a", 0, 0, 0], ["Cu", "2g", 0, 0.5, 0.6259], ["Ga", "1c", 0.5, 0.5, 0.5], ["Ga", "1d", 0, 0, 0.5], ["Ga", "2g", 0, 0.5, 0.8602], ["Al", "1b", 0.5, 0.5, 0]], "relaxed_in": "r²SCAN", "starting_structure": "a calculated one from the Alexandria database"}, "ground_state": {"method": "r²SCAN", "program": "dft", "energy_above_hull_meV_per_atom": 34, "magnetic_order": "none"}, "notes_on_the_results": {"notes": ["The plasma frequency is 5.13 eV in the ab plane and 3.72 along c, with a root mean square of 4.71. On their own k-mesh, these sums have 0.40 states per eV and atom at the Fermi level.", "The resistivity times λ is 12.5 × 10⁻¹⁶ Ω m² in the ab plane and 25.2 along c, with a harmonic mean of 15.0."]}, "run_times": {"this_property": ["r²SCAN single point with band energies (10 atoms, 256 k-points, bands at 50 k-points): 19 s on 4 vCPUs (AMD EPYC).", "r²SCAN single point with band energies, 4 runs (10 atoms, 256 k-points): from 11 s (bands at 126 k-points) to 26 s (bands at 320 k-points) on 16 vCPUs (AMD EPYC), summing to 79 s.", "BoltzTraP2, band interpolation and Boltzmann transport, 3 runs (10 atoms, 5 bands): from 5 s (50 irreducible k-points) to 6 s (276 irreducible k-points) on 4 vCPUs (AMD EPYC), summing to 17 s.", "Together these used 23 vCPU-minutes."]}}